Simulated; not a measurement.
{"formula": "C4H4BrCsN2O3", "space_group": "P2_1/c", "property": "electric field gradients and quadrupole couplings", "method": {"name": "r²SCAN+rVV10", "program": "dft", "known_error": "In our tests on 74 crystals, 83 quadrupole couplings of various elements lay typically 10% from the measured ones, and within 25% four times in five, though small ones can be far off."}, "notes": ["The gradients are for atoms at rest. Vzz is the tensor's principal value of largest size. A coupling is the size of eQVzz/h, for the isotope's tabulated quadrupole moment Q (Stone, IAEA, INDC(NDS)-0833, 2021). A site's number counts its element's sites in the structure's order.", "Our tests had no ²H, and no ¹⁴N in a molecule. Where water or a CH₃, NH₃ or NH₄ group turns, a measured coupling is an average, and can be far smaller.", "The remaining notes are on the crystal's structure and ground state.", "The gap in r²SCAN+rVV10 is typically 20 to 30% too narrow, by our tests."], "caution": "Some of these results are doubtful; see the notes after them.", "values": {"sites": {"Cs": {"Vzz_1e21_V_per_m2": 5.74, "asymmetry": 0.44, "isotope": "133Cs", "quadrupole_coupling_size_MHz": 0.476, "highest_NQR_line_MHz": 0.1}, "C1": {"Vzz_1e21_V_per_m2": 3.88, "asymmetry": 0.63}, "C2": {"Vzz_1e21_V_per_m2": 0.96, "asymmetry": 0.87}, "C3": {"Vzz_1e21_V_per_m2": 2.72, "asymmetry": 0.44}, "C4": {"Vzz_1e21_V_per_m2": 3.93, "asymmetry": 0.63}, "O1": {"Vzz_1e21_V_per_m2": -15.4, "asymmetry": 0.09, "isotope": "17O", "quadrupole_coupling_size_MHz": 9.51, "highest_NQR_line_MHz": 2.85}, "O2": {"Vzz_1e21_V_per_m2": -13.7, "asymmetry": 0.51, "isotope": "17O", "quadrupole_coupling_size_MHz": 8.47, "highest_NQR_line_MHz": 2.43}, "O3": {"Vzz_1e21_V_per_m2": -15.4, "asymmetry": 0.08, "isotope": "17O", "quadrupole_coupling_size_MHz": 9.52, "highest_NQR_line_MHz": 2.85}, "N1": {"Vzz_1e21_V_per_m2": -6.26, "asymmetry": 0.44, "isotope": "14N", "quadrupole_coupling_size_MHz": 3.09, "highest_NQR_line_MHz": 2.66}, "N2": {"Vzz_1e21_V_per_m2": -6.43, "asymmetry": 0.4, "isotope": "14N", "quadrupole_coupling_size_MHz": 3.18, "highest_NQR_line_MHz": 2.7}, "H1": {"Vzz_1e21_V_per_m2": 2.68, "asymmetry": 0.18, "isotope": "2H", "quadrupole_coupling_size_MHz": 0.185, "highest_NQR_line_MHz": 0.148}, "H2": {"Vzz_1e21_V_per_m2": 2.66, "asymmetry": 0.07, "isotope": "2H", "quadrupole_coupling_size_MHz": 0.184, "highest_NQR_line_MHz": 0.141}, "H3": {"Vzz_1e21_V_per_m2": 2.54, "asymmetry": 0.05, "isotope": "2H", "quadrupole_coupling_size_MHz": 0.176, "highest_NQR_line_MHz": 0.134}, "H4": {"Vzz_1e21_V_per_m2": 2.85, "asymmetry": 0.2, "isotope": "2H", "quadrupole_coupling_size_MHz": 0.197, "highest_NQR_line_MHz": 0.158}, "Br": {"Vzz_1e21_V_per_m2": 4.69, "asymmetry": 0.83, "Vzz_axis": "at 17° to the line to its nearest atom, an H", "isotope": "79Br", "quadrupole_coupling_size_MHz": 35.0, "highest_NQR_line_MHz": 19.4}}}, "structure": {"cell": {"a": 8.974, "b": 9.06, "c": 13.546, "beta": 131.85}, "sites": [["Cs", "4e", 0.1399, 0.1088, 0.3651], ["C", "4e", 0.233, 0.6356, 0.6608], ["C", "4e", 0.3432, 0.7296, 0.1762], ["C", "4e", 0.3399, 0.5116, 0.5573], ["C", "4e", 0.3995, 0.7234, 0.0943], ["O", "4e", 0.1416, 0.6288, 0.6981], ["O", "4e", 0.3641, 0.1045, 0.0226], ["O", "4e", 0.4548, 0.6109, 0.0779], ["N", "4e", 0.2517, 0.5135, 0.6095], ["N", "4e", 0.3962, 0.6444, 0.5429], ["H", "4e", 0.2002, 0.0871, 0.1128], ["H", "4e", 0.2641, 0.6289, 0.1621], ["H", "4e", 0.4861, 0.7313, 0.2799], ["H", "4e", 0.4683, 0.6382, 0.5079], ["Br", "4e", 0.126, 0.1801, 0.6315]], "relaxed_in": "r²SCAN+rVV10", "starting_structure": "a measured one from the Crystallography Open Database"}, "ground_state": {"method": "r²SCAN+rVV10", "program": "dft", "energy_above_hull_meV_per_atom": 86, "magnetic_order": "none"}, "notes_on_the_results": {"notes": ["By Löwdin's projections, Br's p orbital along the axis of Vzz holds 1.84 electrons, and the two across it 1.88 each on average. These counts move charge from anions to cations, so they compare only between sites with like neighbours, and to about 0.03 electron. In our tests an imbalance of under 0.2 electron followed the gradient poorly.", "Where the asymmetry is near 1, Vzz's sign and axis say little."]}, "run_times": {"this_property": ["r²SCAN+rVV10 single point with electric field gradients (60 atoms, 54 k-points): 31 s on 16 vCPUs (AMD EPYC).", "r²SCAN+rVV10 single point (60 atoms, 54 k-points): 44 s on 16 vCPUs (AMD EPYC).", "Together these used 20 vCPU-minutes."]}}